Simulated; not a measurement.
{"formula": "SnAs2Te4", "space_group": "R-3m", "property": "electric field gradients and quadrupole couplings", "method": {"name": "r²SCAN+rVV10", "program": "dft", "known_error": "In our tests on 74 crystals, 83 quadrupole couplings of various elements lay typically 10% from the measured ones, and within 25% four times in five, though small ones can be far off."}, "notes": ["The gradients are for atoms at rest. Vzz is the tensor's principal value of largest size. A coupling is the size of eQVzz/h, for the isotope's tabulated quadrupole moment Q (Stone, IAEA, INDC(NDS)-0833, 2021). A site's number counts its element's sites in the structure's order.", "Spin–orbit coupling is left out, which can move the gradients at and beside Sn and Te. In our tests it moved some heavy elements' by next to nothing, and Bi's in Bi₂Se₃ by over half.", "The remaining notes are on the crystal's structure and ground state.", "The ground state's two gaps alone don't show whether spin–orbit coupling has inverted the bands.", "With spin–orbit coupling a gap in r²SCAN+rVV10 is usually too narrow, unless the bands are inverted, so it needn't be nearer the real one than the gap without."], "caution": "The crystal's structure or ground state is in some doubt; see the notes after the results.", "structure": {"cell": {"a": 4.167, "c": 40.628}, "sites": [["Sn", "3a", 0, 0, 0], ["As", "6c", 0, 0, 0.4265], ["Te", "6c", 0, 0, 0.1304], ["Te", "6c", 0, 0, 0.2852]], "relaxed_in": "r²SCAN+rVV10", "starting_structure": "a calculated one from the Alexandria database"}, "values": {"sites": {"Sn": {"Vzz_1e21_V_per_m2": 0.008, "asymmetry": 0.0}, "As": {"Vzz_1e21_V_per_m2": -1.0, "asymmetry": 0.0, "Vzz_axis": "along c", "isotope": "75As", "quadrupole_coupling_size_MHz": 7.54, "highest_NQR_line_MHz": 3.77}, "Te1": {"Vzz_1e21_V_per_m2": -12.4, "asymmetry": 0.0}, "Te2": {"Vzz_1e21_V_per_m2": 10.8, "asymmetry": 0.0}}}, "ground_state": {"method": "r²SCAN+rVV10", "program": "dft", "energy_above_hull_meV_per_atom": 30, "magnetic_order": "none"}, "notes_on_the_results": {"notes": ["By Löwdin's projections, As's p orbital along the axis of Vzz holds 1.01 electrons, and the two across it 1.00 each on average. These counts move charge from anions to cations, so they compare only between sites with like neighbours, and to about 0.03 electron. In our tests an imbalance of under 0.2 electron followed the gradient poorly.", "The remaining notes are on the crystal's structure and ground state.", "In r²SCAN+rVV10, a gap as narrow as this crystal's is often half the real one, or less."]}, "run_times": {"this_property": ["r²SCAN+rVV10 single point with electric field gradients (7 atoms, 196 k-points): 13 s on 4 vCPUs (AMD EPYC).", "r²SCAN+rVV10 single point (7 atoms, 196 k-points): 14 s on 4 vCPUs (AMD EPYC).", "Together these used 1.8 vCPU-minutes."]}}